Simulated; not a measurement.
{"formula": "Ca2Si", "space_group": "Pnma", "property": "point defect", "of": {"defect": "Y on Ca's site", "site": ["Ca", "4c", 0.1537, 0.25, 0.5751]}, "method": {"name": "r²SCAN supercell at one k-point, searched from several starting structures in PBEsol, corrected for its size, and set against HSE06's band edges", "program": "VASP 6.6.1, with our DFT code for the band edges and the permittivity, and pydefect 0.10.1 for the correction", "known_error": "Twenty donors' levels were 0.15 eV from measured ones on average, but the seven deeper than 0.1 eV were 0.4 off and the worst 1.4; formation energies were 0.5 eV off for Schottky and Frenkel pairs, nearly all in halides, and a like calculation of neutral oxygen vacancies was 0.8 eV off."}, "notes": ["Only the nearest neighbours are listed, so longer bonds may be left out."], "caution": "Some of these results are doubtful; see the notes after them.", "values": {"host_band_gap_eV": 0.71, "stable_charges": [1, 0], "further_charges_may_be_stable": true, "transition_levels": [{"charges": "+1/0", "above_valence_band_eV": 0.7, "below_conduction_band_eV": 0.01, "kind": "shallow donor"}], "formation_energy_with_fermi_level_at_valence_band_top_eV": {"+1": -0.39, "0": 0.31}, "formation_energy_with_fermi_level_in_mid_gap_eV": -0.04, "growth_for_these_energies": {"favours_the_defect": "most", "chemical_potentials_from_elements_at_0_K_eV": {"Y": -0.27, "Ca": 0.0}, "in_equilibrium_with": ["elemental Ca", "solid Y₅Si₃ from the Materials Project"]}}, "structure": {"cell": {"a": 7.619, "b": 4.815, "c": 9.007}, "sites": [["Ca", "4c", 0.0194, 0.25, 0.1776], ["Ca", "4c", 0.1537, 0.25, 0.5751], ["Si", "4c", 0.2534, 0.25, 0.8958]], "relaxed_in": "r²SCAN", "starting_structure": "a calculated one from the Materials Project"}, "ground_state": {"method": "r²SCAN", "program": "our DFT code", "energy_above_hull_meV_per_atom": 0, "magnetic_order": "none"}, "notes_on_the_results": {"notes": ["Charges from +1 to −1 were calculated, in a supercell of 48 atoms whose images lie 11.8 Å apart. There, at one mean-value k-point, away from Γ, VASP relaxed nine defect structures with PBEsol, and then, with r²SCAN, the best at each charge that the defect held. A relaxation stops, often at its first step in the second functional, once it is predicted to gain under 4 meV more in the first or 8 meV in the second, and that gain is counted. One that runs out of steps may have up to 50 meV left. The size correction (after Kumagai and Oba) uses a static permittivity of 23 to 27 by axis, from our DFT code's perturbation theory with r²SCAN. That functional gives this crystal a direct gap of only 0.54 eV, so the permittivity is a rough one, from a coarse k-mesh that avoids the points of high symmetry. Of two sites it is on the one that is lowest at a charge of +1, by 0.28 eV in PBEsol. Its other charges were started only there, and on another site its levels may differ.", "Aligned by the mean electrostatic potential, HSE06's valence-band top lies 0.10 eV below r²SCAN's, and its conduction-band bottom 0.07 eV above r²SCAN's, whose gap is 0.54 eV with the supercell's settings. Unless it is said below, a deep level stays put while those edges move, so its depth changes by that edge's shift.", "The level (+1/0) is shallow: no deeper state of its electron was found by a search that began in PBEsol, and a hydrogen-like model with a calculated band mass of 0.3 free-electron masses binds it by under 0.01 eV.", "At a charge of +1, it has 4 Si at 2.89 to 2.92 Å and 7 Ca at 3.54 to 3.65 Å, where Ca had 4 Si at 2.98 to 3.06 Å and 7 Ca at 3.54 to 3.62 Å.", "At a charge of −1 the extra electrons spread widely from each of the search's usual starting structures that settled in PBEsol, whose conduction band lies too low. So four distorted starting structures were relaxed again at a k-point where that band lies 0.26 eV higher. None gave a settled structure with those electrons localised in the gap. A DX centre isn't ruled out.", "With the Fermi level less than 0.39 eV above the valence-band top its energy is below zero, so it would form until it had pushed the Fermi level back.", "The remaining notes are on the crystal's structure and ground state.", "At its size, the gap in r²SCAN is typically 20 to 40% too narrow, by our tests, and can be under half the real one."]}, "run_times": {"this_property": ["Our DFT code, r²SCAN single point (12 atoms, 45 k-points): 7 s on 4 vCPUs (AMD EPYC).", "Our DFT code, HSE06 single point with band energies (12 atoms, 54 k-points, bands at 2 k-points): 88 s on 16 vCPUs (AMD EPYC).", "Our DFT code, r²SCAN single point with band energies (12 atoms, 72 k-points, bands at 4 k-points): 14 s on 4 vCPUs (AMD EPYC).", "Our DFT code, r²SCAN DFPT permittivity and Born charges with their ground state (12 atoms, 45 k-points): 2.3 min on 16 vCPUs (AMD EPYC).", "Our DFT code, r²SCAN DFPT Γ-point phonons with their ground state (12 atoms, 45 k-points): 6.8 min on 16 vCPUs (AMD EPYC).", "pydefect, finite-size charge corrections, 8 runs: 2 to 3 s each on 4 vCPUs (AMD EPYC), summing to 19 s.", "Its runs, timed or not, include those on the perfect crystal, and any on an element, but not those behind its hull of competing phases."]}}